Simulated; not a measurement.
{"formula": "KLiCeSe3", "space_group": "P2_1/m", "property": "Bader charges", "method": {"name": "r²SCAN+rVV10, with Bader's analysis of the density", "program": "our DFT code", "known_error": "In our tests on over 100 crystals, our DFT code's and VASP's mean charges of an element differed by 0.01 e in the median, and by about 0.3 e at most, in perchlorates, where our DFT code's match a calculation with all the electrons."}, "notes": ["Sites are numbered by element in the order of the structure's list, and are given only where an element's atoms differ by 0.05 e or more.", "A Bader charge is not an oxidation state: in a salt it's usually smaller, and in an alloy it also counts how the atoms share the space.", "Our own script averages the atoms' charges, and gives any maximum of the density on a bond between two like atoms of a non-metal or metalloid to those atoms.", "The remaining notes are on the crystal's structure and ground state.", "r²SCAN leaves the 4f electron of trivalent Ce at the Fermi level, which can make an insulator a metal. A partly filled 4f shell has several states in r²SCAN, and a calculation can end in one that is up to 0.1 eV per atom above the lowest."], "caution": "The crystal's structure or ground state is in some doubt; see the notes after the results.", "structure": {"cell": {"a": 8.87, "b": 4.274, "c": 9.301, "beta": 104.44}, "sites": [["K", "2e", 0.2014, 0.25, 0.2497], ["Li", "2e", 0.0807, 0.25, 0.5913], ["Ce", "2e", 0.68, 0.25, 0.159], ["Se", "2e", 0.1184, 0.25, 0.8707], ["Se", "2e", 0.5412, 0.25, 0.8402], ["Se", "2e", 0.7912, 0.25, 0.4642]], "relaxed_in": "r²SCAN+rVV10", "starting_structure": "a calculated one from the Alexandria database"}, "values": {"mean_charges_e": {"K": 0.83, "Li": 0.87, "Ce": 1.85, "Se": -1.18}, "charges_of_unlike_sites_e": {"Se1": -1.15, "Se2": -1.07, "Se3": -1.32}, "mean_basin_volumes_Å3": {"K": 22.1, "Li": 3.6, "Ce": 19.7, "Se": 40.4}}, "ground_state": {"method": "r²SCAN+rVV10", "program": "our DFT code", "energy_above_hull_meV_per_atom": 47, "magnetic_order": "none"}, "notes_on_the_results": {"notes": ["The basins leave out 3% of the cell, where the density is under 0.001 electrons per bohr³.", "The remaining notes are on the crystal's structure and ground state.", "At its size, the gap in r²SCAN+rVV10 is typically 20 to 40% too narrow, by our tests, and can be under half the real one.", "Its Ce comes out tetravalent, with no moment, which is doubtful in a compound without N, O, F or Cl: in our tests Ce was trivalent in all 30 such compounds that had a gap and a measured structure, though most of their formulas ask for that. So the real crystal, if it exists, may have moments on Ce, and then a narrower gap or none, whatever the method's usual error."]}, "run_times": {"this_property": ["Our DFT code, r²SCAN+rVV10 single point with Bader charges (12 atoms, 120 k-points): 55 s on 16 vCPUs (Intel Xeon)."]}}